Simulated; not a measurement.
{"formula": "Na2PaPo3", "space_group": "C2/m", "property": "band gap", "method": {"name": "HSE06, without phonons or spin–orbit coupling", "program": "dft", "known_error": "We have no test on such magnets, and in our tests on four magnetic dioxides of actinides HSE06 missed the measured gap by 0.3 eV on average."}, "notes": ["Spin–orbit coupling, which is left out, splits a partly filled f shell, and may change this gap markedly.", "Coordinates of k are in the reciprocal axes of the conventional cell.", "The remaining notes are on the crystal's structure and ground state.", "Nearly all the compounds of Po from which the hull is built are copies of like elements' compounds, so a missing competing phase is likelier than usual.", "Few compounds of Pa have been made, so a missing competing phase is likelier than usual.", "A partly filled 5f shell has several states in r²SCAN, and a calculation can end in one that is up to 0.1 eV per atom above the lowest, with another gap and another ranking of the magnetic orders.", "r²SCAN+rVV10 can choose the wrong magnetic order, or give one to a crystal that really has none."], "caution": "The crystal's structure or ground state is in some doubt; see the notes after the results.", "values": {"band_gap_eV": 2.05, "gap_type": "direct", "valence_top_at": "zone-boundary point k = (0, 1, 0)", "conduction_bottom_at": "zone-boundary point k = (0, 1, 0)", "least_direct_gap_eV": 2.05, "band_gap_with_spin_orbit_eV": null}, "structure": {"cell": {"a": 7.967, "b": 13.809, "c": 7.99, "beta": 109.5}, "sites": [["Na", "2a", 0, 0, 0], ["Na", "2d", 0, 0.5, 0.5], ["Na", "4g", 0, 0.3373, 0], ["Pa", "4h", 0, 0.1673, 0.5], ["Po", "4i", 0.2347, 0, 0.7412], ["Po", "8j", 0.2463, 0.173, 0.2593]], "relaxed_in": "r²SCAN+rVV10", "starting_structure": "a guess, made by putting other elements into another crystal's structure, with its cell estimated from like compounds, by learned potentials and a fit to DFT's volumes"}, "ground_state": {"method": "r²SCAN+rVV10", "program": "dft", "energy_above_hull_meV_per_atom": 0, "band_gap_eV": 0.93, "band_gap_with_spin_orbit_eV": 0.7, "magnetic_order": "antiferromagnetic"}, "notes_on_the_results": {"notes": ["HSE06 with spin–orbit coupling isn't set up here for magnets. The change that the coupling makes in r²SCAN+rVV10 would leave a gap of 1.82 eV, but what it does to this partly filled shell there needn't hold in HSE06.", "The remaining notes are on the crystal's structure and ground state.", "The ground state's moments on protactinium are the spins alone, without the orbital moments that spin–orbit coupling brings. The real moments on protactinium, and their order, may be quite different, or they may vanish."]}, "run_times": {"this_property": ["HSE06 single point with band energies, 2 runs (12 atoms, 3×3×3 k-mesh, bands at 6 k-points, spin-polarised): 5.3 to 6.9 min each on 16 vCPUs (AMD EPYC).", "PBEsol+U single point, 2 runs (12 atoms, 8 k-points, spin-polarised): 12 s to 2.1 min each on 4 vCPUs (AMD EPYC).", "PBEsol+U search for the lowest filling of the orbitals (12 atoms, 8 k-points, spin-polarised, light settings): 2.5 min on 4 vCPUs (AMD EPYC).", "Together these used 3.6 vCPU-hours."]}}